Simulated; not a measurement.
{"formula": "BaTiO3", "space_group": "P6_3/mmc", "property": "Seebeck coefficient against doping and temperature", "of": {"carriers": "electrons"}, "method": {"name": "Boltzmann equation at a constant relaxation time, on r²SCAN's bands with spin–orbit coupling", "program": "The DFT code and BoltzTraP2 26.3.1", "known_error": "In our only tests with gaps over 1 eV in r²SCAN, on three oxides and TiCoSb, whose gaps reach 2.2 eV, it fell short of all 14 measured coefficients, typically by a third. Our checks add no k-points between the lines that a note describes, so a value can occasionally be off by several times what they show, above all where many bands cross near an edge, as in a supercell."}, "notes": ["Each mass is that of one parabolic band with as many electrons and the same conductivity or Seebeck coefficient.", "The values without an axis are for grains of all orientations side by side.", "While one sign of carrier conducts, the coefficient depends on how the relaxation time changes with energy, and not on its length. The second set of values has scattering in proportion to the density of states, which in doped crystals missed measurements by more, nearly always falling short, and sometimes had the wrong sign.", "Doping only moves the Fermi level in the static crystal's bands, which is crude at 10²¹ per cm³. Phonon drag and polarons are left out, and whether the crystal can be so doped or so heated isn't calculated.", "The remaining notes are on the crystal's structure and ground state.", "The crystal lies 8 meV per atom above another structure of this formula, a measured one (COD 9016624) in space group R3m.", "A real form can lie above another if it is made at high pressure or temperature. DFT can also misrank two forms, as r²SCAN puts rutile above anatase, and hcp Co above bcc.", "The gap in r²SCAN is typically 20 to 30% too narrow, by our tests."], "caution": "Some of these results are doubtful; see the notes after them.", "structure": {"cell": {"a": 5.727, "c": 13.954}, "sites": [["Ba", "2b", 0, 0, 0.25], ["Ba", "4f", "1/3", "2/3", 0.097], ["Ti", "2a", 0, 0, 0], ["Ti", "4f", "1/3", "2/3", 0.6537], ["O", "6h", 0.5179, 0.0358, 0.25], ["O", "12k", 0.1652, 0.3304, 0.5806]], "relaxed_in": "r²SCAN", "starting_structure": "a measured one from the Crystallography Open Database"}, "values": {"net_doping_per_cm3": [1e+18, 1e+19, 1e+20, 1e+21], "seebeck_coefficient_microvolt_per_K": {"300 K": [-460, -266, -108, -68], "600 K": [-592, -396, -222, -133], "900 K": [-705, -508, -321, -182]}, "seebeck_coefficient_with_scattering_by_density_of_states_microvolt_per_K": {"300 K": [-402, -209, null, null], "600 K": [-497, -300, -115, null], "900 K": [-574, -376, -185, -41]}, "seebeck_coefficient_by_axis_microvolt_per_K": {"a": {"300 K": [-459, -266, -107, -80], "600 K": [-598, -403, -230, -149], "900 K": [-721, -524, -337, -198]}, "c": {"300 K": [-461, null, null, null], "600 K": [null, null, null, null], "900 K": [null, null, null, null]}}, "conductivity_over_relaxation_time_1e18_per_ohm_m_s": {"300 K": [0.033, 0.32, 2.8, null], "600 K": [0.024, 0.24, 2.1, null], "900 K": [0.017, 0.17, 1.6, 13]}, "conductivity_over_relaxation_time_by_axis_1e18_per_ohm_m_s": {"a": {"300 K": [0.034, 0.34, 2.9, 16], "600 K": [0.026, 0.25, 2.3, 16], "900 K": [0.019, 0.19, 1.8, 15]}, "c": {"300 K": [0.029, 0.29, null, null], "600 K": [null, null, null, null], "900 K": [null, null, null, null]}}, "fermi_level_above_the_conduction_band_bottom_eV": {"300 K": [-0.07, -0.01, 0.08, 0.25], "600 K": [-0.22, -0.1, 0.04, 0.21], "900 K": [-0.41, -0.23, -0.04, 0.17]}, "conductivity_mass_in_electron_masses": {"300 K": [0.86, 0.88, 1.0, null], "600 K": [1.2, 1.2, 1.3, null], "900 K": [1.6, 1.6, 1.7, 2.2]}, "seebeck_mass_in_electron_masses": {"300 K": [0.77, 0.78, 0.85, 2.3], "600 K": [1.1, 1.1, 1.2, 2.6], "900 K": [1.7, 1.7, 1.9, 2.7]}, "highest_power_factor_over_relaxation_time_1e10_W_per_m_K2_s": {"300 K": null, "600 K": null, "900 K": 42}, "doping_at_that_power_factor_per_cm3": {"300 K": null, "600 K": null, "900 K": 1e+21}, "seebeck_coefficient_at_that_power_factor_microvolt_per_K": {"300 K": null, "600 K": null, "900 K": -182}, "with_a_coefficient_of_at_least_100_microvolt_per_K": {"highest_power_factor_over_relaxation_time_1e10_W_per_m_K2_s": {"300 K": null}, "doping_at_that_power_factor_per_cm3": {"300 K": null}, "seebeck_coefficient_at_that_power_factor_microvolt_per_K": {"300 K": null}}, "gap_of_these_bands_eV": 2.24}, "ground_state": {"method": "r²SCAN", "program": "dft", "energy_above_hull_meV_per_atom": 8, "magnetic_order": "none"}, "notes_on_the_results": {"notes": ["The bands have a gap of 2.24 eV, against a gap of 2.24 eV without spin–orbit coupling.", "The sums count the calculated bands' states within 1.2 eV of the band edges, with BoltzTraP2's limit on the Fermi function's argument (fd._FD_XMAX) set to 60. For the second set, our script finds the mean squared velocity at each energy in bins of 0.005 meV, on up to eight randomly shifted k-meshes.", "BoltzTraP2 interpolated the bands from 63 k-points that symmetry leaves distinct, and misses further points near the edges by about 2 meV. The crystal's lattice planes lie up to 14.0 Å apart, so each k-point near a band edge was put on a line of 12 across the zone, at right angles to those planes. As a check, the sums were repeated with lines of half as many, and with a Fourier series that is smoother from one line to the next, each time with other random shifts. That changes the given tables of Seebeck coefficients and conductivities by 5% or less, with a coefficient's size taken as at least 86 μV/K and at most 500. Any that it changes by over 5%, or doesn't give, is null, as is an axis's coefficient wherever its conductivity is. So is any mass or power factor that rests on one, or itself changes by over 10%, or whose best doping isn't settled.", "The highest power factor is sought among the dopings of 10¹⁷ to 10²¹ per cm³ that give the coefficient the carriers' own sign, and leave the Fermi level within 0.5 eV of the gap. At 900 K it is still rising at one of those limits."]}, "run_times": {"this_property": ["r²SCAN+SOC single point with band energies, 2 runs (30 atoms, 32 k-points): 20 s (bands at 27 k-points) and 32 s (bands at 16 k-points) on 16 vCPUs (AMD EPYC).", "r²SCAN+SOC single point with band energies (30 atoms, 32 k-points, bands at 50 k-points): 44 s on 16 vCPUs (Intel Xeon).", "BoltzTraP2, band interpolation and Boltzmann transport, 3 runs (30 atoms, 25 bands): from 15 s (36 irreducible k-points) to 17 s (63 irreducible k-points) on 4 vCPUs (AMD EPYC), summing to 48 s.", "Together these used 29 vCPU-minutes."]}}